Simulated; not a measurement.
{"formula": "NiCu5Ge2", "space_group": "Pbam", "property": "relaxed structure and formation energy", "method": {"name": "r²SCAN", "program": "dft", "known_error": "On alloys and other crystals with few anions or none in our tests, it missed measured formation enthalpies by 0.05 eV per atom and volumes by 1.5% on average. Its competing phases and elements may have used any of our builds. Put on one zero, their energies agreed within 0.13 meV per atom in nine of ten, but about one magnetic run in fifty ended in another state."}, "notes": ["A learned potential took the relaxation's first steps, and DFT finished it. No distortion of lower symmetry was looked for, except any that an order of spins or orbitals brings, so the crystal may be unstable against one.", "The hull is built from a list of measured and predicted phases of these elements, in the same method. Most of those were relaxed by a learned potential and then loosely by DFT, which in a few left the potential's cell as it was.", "In our tests the cohesive energies of 22 transition metals missed by 0.4 eV per atom on average, and a compound carries its elements' errors in proportion.", "The states at the Fermi level are averaged over about 0.1 eV.", "A label such as Cu1 counts that element's sites, in the structure's order.", "The formation energy is relative to ferromagnetic fcc Ni, fcc Cu and diamond Ge.", "Our list of phases has no other structure of this formula, so none was compared."], "structure": {"cell": {"a": 5.179, "b": 10.381, "c": 3.603}, "sites": [["Ni", "2a", 0, 0, 0], ["Cu", "2c", 0, 0.5, 0], ["Cu", "4g", 0.0167, 0.2498, 0], ["Cu", "4h", 0.2357, 0.6286, 0.5], ["Ge", "4h", 0.2308, 0.8819, 0.5]], "relaxed_in": "r²SCAN", "before_relaxation": {"source": "a calculated one from the Alexandria database", "space_group": "Pbam", "cell": {"a": 5.211, "b": 10.407, "c": 3.716}, "sites": [["Ni", "2a", 0, 0, 0], ["Cu", "2c", 0, 0.5, 0], ["Cu", "4g", 0.0169, 0.2497, 0], ["Cu", "4h", 0.2339, 0.6295, 0.5], ["Ge", "4h", 0.2284, 0.8831, 0.5]]}}, "values": {"formation_energy_eV_per_atom": -0.009, "energy_above_hull_meV_per_atom": 57, "cohesive_energy_eV_per_atom": 3.99, "band_gap_eV": 0.0, "states_at_fermi_level_per_eV_per_atom": 0.37, "unenhanced_sommerfeld_coefficient_mJ_per_K2_per_mol_of_atoms": 0.87, "density_g_per_cm3": 8.94, "volume_Å3_per_atom": 12.11, "magnetic_order": "none", "dimensions_of_bonding": 3, "is_polar": false, "nearest_neighbours_Å": {"Ni–Ge": 2.49, "Cu–Cu": 2.54}, "neighbours": {"Ni": "4 Ge at 2.49 Å and 8 Cu (4 at 2.59 and 4 at 2.63 Å) [cuboctahedron]", "Cu1": "6 Cu (4 at 2.55 and 2 at 2.60 Å), 4 Ge at 2.59 Å and 2 Ni at 2.59 Å [cuboctahedron]", "Cu2": "7 Cu at 2.54 to 2.60 Å, 1 Ni at 2.59 Å and 4 Ge (2 at 2.60 and 2 at 2.61 Å) [cuboctahedron]", "Cu3": "6 Cu (2 at 2.54, 2 at 2.55 and 2 at 2.56 Å), 4 Ge (2 at 2.57, 1 at 2.62 and 1 at 2.63 Å) and 2 Ni at 2.63 Å [cuboctahedron]", "Ge": "2 Ni at 2.49 Å and 10 Cu at 2.57 to 2.63 Å [cuboctahedron]"}, "shortest_distances_of_other_pairs_Å": {"Ge–Ge": 3.42, "Ni–Ni": 3.6}, "lowest_mixture_of_other_formulas": [{"formula": "Cu", "share_of_atoms": 0.625}, {"formula": "NiGe", "space_group": "Pnma", "share_of_atoms": 0.25, "formation_energy_eV_per_atom": -0.263, "structure_is_from": "the Materials Project"}, {"formula": "Ge", "share_of_atoms": 0.125}], "energy_above_that_mixture_meV_per_atom": 57}, "notes_on_the_results": {"notes": ["No lower state came from starting with parallel or opposed spins."]}, "run_times": {"relaxation_and_ground_state": ["The learned potential PET-OMat, first guess at the structure, which DFT may not use (16 atoms): 11 s on 4 vCPUs (AMD EPYC).", "r²SCAN single point, 3 runs (16 atoms): from 23 s (180 k-points, light settings) to 36 s (60 k-points, spin-polarised) on 4 vCPUs (Intel Xeon), summing to 86 s.", "r²SCAN single point, 9 runs: from 10 s (16 atoms, 180 k-points, spin-polarised, light settings) to 59 s (32 atoms, 96 k-points, spin-polarised, light settings) on 16 vCPUs, summing to 4.3 min.", "r²SCAN relaxation, 2 runs (16 atoms): 13 s (180 k-points, 5 steps) and 26 s (448 k-points, 4 steps) on 16 vCPUs (Intel Xeon).", "r²SCAN single point with band energies (16 atoms, 240 k-points, bands at 228 k-points): 29 s on 16 vCPUs (Intel Xeon).", "Together these used 94 vCPU-minutes."]}}